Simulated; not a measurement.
{"formula": "Hf2ZrNi4P4", "space_group": "Pm", "property": "electric field gradients and quadrupole couplings", "method": {"name": "r²SCAN", "program": "our DFT code", "known_error": "In our tests on 74 crystals, 83 quadrupole couplings of various elements lay typically 10% from the measured ones, and within 25% four times in five, though small ones can be far off."}, "notes": ["The gradients are for atoms at rest. Vzz is the tensor's principal value of largest size. A coupling is the size of eQVzz/h, for the isotope's tabulated quadrupole moment Q (Stone, IAEA, INDC(NDS)-0833, 2021). A site's number counts its element's sites in the structure's order.", "Spin–orbit coupling is left out, which can move the gradients at and beside Hf. In our tests it moved some heavy elements' by next to nothing, and Bi's in Bi₂Se₃ by over half.", "The gradient at Ni1, Ni2, Ni3 and Ni4 is less sure than the known error says. In our repeats of gradients over 0.3 × 10²¹ V/m² that passed our other checks, our DFT code's and VASP's sizes differed by over a quarter at 17 of 48 sites of Ni and 12 of 44 of Ir, against 4% of all others."], "caution": "Some of these results are doubtful; see the notes after them.", "structure": {"cell": {"a": 6.226, "b": 3.678, "c": 6.974, "beta": 91.1}, "sites": [["Hf", "1a", 0, 0, 0], ["Hf", "1a", 0.4933, 0, 0.8474], ["Zr", "1b", 0.537, 0.5, 0.4762], ["Ni", "1a", 0.3847, 0, 0.2236], ["Ni", "1a", 0.8796, 0, 0.6065], ["Ni", "1b", 0.1599, 0.5, 0.7194], ["Ni", "1b", 0.6641, 0.5, 0.1042], ["P", "1a", 0.2393, 0, 0.5355], ["P", "1a", 0.7675, 0, 0.2903], ["P", "1b", 0.2881, 0.5, 0.053], ["P", "1b", 0.7927, 0.5, 0.7884]], "relaxed_in": "r²SCAN", "starting_structure": "a calculated one from the Open Quantum Materials Database"}, "values": {"sites": {"Hf1": {"Vzz_1e21_V_per_m2": -8.06, "asymmetry": 0.39, "Vzz_axis": "at 29° to its shortest bond (to P)", "isotope": "177Hf", "quadrupole_coupling_size_MHz": 657, "highest_NQR_line_MHz": 139}, "Hf2": {"Vzz_1e21_V_per_m2": -9.15, "asymmetry": 0.02, "Vzz_axis": "along c", "isotope": "177Hf", "quadrupole_coupling_size_MHz": 746, "highest_NQR_line_MHz": 160}, "Zr": {"Vzz_1e21_V_per_m2": 6.18, "asymmetry": 0.83, "isotope": "91Zr", "quadrupole_coupling_size_MHz": 26.3, "highest_NQR_line_MHz": 7.15}, "Ni1": {"Vzz_1e21_V_per_m2": -1.35, "asymmetry": 0.01, "isotope": "61Ni", "quadrupole_coupling_size_MHz": 5.28, "highest_NQR_line_MHz": 2.64}, "Ni2": {"Vzz_1e21_V_per_m2": -1.21, "asymmetry": 0.4, "isotope": "61Ni", "quadrupole_coupling_size_MHz": 4.75, "highest_NQR_line_MHz": 2.43}, "Ni3": {"Vzz_1e21_V_per_m2": 1.84, "asymmetry": 0.42, "isotope": "61Ni", "quadrupole_coupling_size_MHz": 7.21, "highest_NQR_line_MHz": 3.71}, "Ni4": {"Vzz_1e21_V_per_m2": 3.66, "asymmetry": 0.3, "isotope": "61Ni", "quadrupole_coupling_size_MHz": 14.3, "highest_NQR_line_MHz": 7.27}, "P1": {"Vzz_1e21_V_per_m2": 1.27, "asymmetry": 0.45}, "P2": {"Vzz_1e21_V_per_m2": -6.14, "asymmetry": 0.79}, "P3": {"Vzz_1e21_V_per_m2": 4.81, "asymmetry": 0.24}, "P4": {"Vzz_1e21_V_per_m2": 2.34, "asymmetry": 0.25}}}, "ground_state": {"method": "r²SCAN", "program": "our DFT code", "energy_above_hull_meV_per_atom": 82, "magnetic_order": "none"}, "notes_on_the_results": {"notes": ["At Zr, Ni1, Ni2, Ni3, Ni4, P1, P2, P3 and P4, a coarser mesh of k-points may change the gradient by up to a quarter, or by 0.04 × 10²¹ V/m² where it is small.", "Where the asymmetry is near 1, Vzz's sign and axis say little."]}, "run_times": {"this_property": ["Our DFT code, r²SCAN single point with electric field gradients, 2 runs (11 atoms): 22 s (540 k-points) and 68 s (1,176 k-points) on 16 vCPUs."]}}